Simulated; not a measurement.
{"compound": "Tm(C17H29)2(BH4)", "formula": "C34H62BTm", "g_per_mol": 650.6, "ligands_with_charges_guessed_from_their_bond_lengths": {"C17H29": "CC(C)(C)c1cc(C(C)(C)C)[c-](C(C)(C)C)c1, bound by 5 C", "BH4": "[BH4-], bound by 1 B and 2 H"}, "crystal": "The start is a measured structure (at 150 K, Jaroschik et al., 2007, doi:10.1021/om700316a; COD 4073413). As it's used here, it's in C2/c and is made of molecules, with 2 C34H62BTm in a primitive cell.", "method": "Plane-wave PAW DFT in VASP 6.6.1, at 520 eV, without spin–orbit coupling. rev-vdW-DF2 relaxed the crystal, with its cell and in its starting symmetry unless a mode at Γ proved clearly unstable, and the free molecule. r²SCAN-D4, r²SCAN+rVV10 and, in all but the dearest crystals, PBE0-D4 are single points on those structures. The compound is taken to stay this crystal and to evaporate whole: melting, other crystal forms, the loss of a ligand and decomposition weren't calculated, so a value doesn't show that it can be sublimed. Each molecule is in a cube that keeps it over 9 Å from its images, with a dipole correction. The crystal's k-mesh is 2×2×1 for its energies, in a primitive cell of 9.5×9.5×19.9 Å, and repeats over at least 10.5 Å for its relaxation. PBE0's exact exchange is cut off at 7 Å in both phases. No larger or smaller molecule was tried in the vapour. Its vibrations weren't calculated, so it has no vapour pressure, and the crystal's stability is untested.", "known_errors": ["In a check against measurements, rev-vdW-DF2 met our marks for enthalpies and temperatures, but missed our mark for changes between like compounds. They're mostly halides, carbonyls, cyclopentadienyls and β-diketonates, with no amide or alkoxide. Some vibrations, single points and gases' shapes were redone after its first scores.", "On 69 measured crystals the enthalpy's mean error was 13% in rev-vdW-DF2, 13% in r²SCAN-D4, 19% in r²SCAN+rVV10 and 11% in PBE0-D4, with biases of +8%, +3%, +17% and +3%. Part of that is the measurements', as two of one compound differ by 13% on average, in the 39 that have several. In rev-vdW-DF2 the change between 92 like pairs was off by 14 kJ/mol (81% of its mean size), with the right sign in 40 of the 53 changes of 10 kJ/mol or more.", "On 29, the kelvins at which a measured pressure is reached were off by 8%, 12%, 8% and 12%, in that order of methods, and the pressures by a mean 1.0, 1.6, 1.0 and 1.7 powers of ten. For the 16 metal-organics, hypothetical packings included, log10 of the calculated pressure over the measured one averaged +1.2, +1.9, +0.1 and +2.4, and 9 M(acac)3's entropies of sublimation were 12 to 20% too high, which r²SCAN+rVV10's high enthalpies offset.", "Hypothetical packings were off by 24% in 25 enthalpies and 15% in 6 temperatures, in rev-vdW-DF2. The worst temperature, ZrBr4's, was off by -44%.", "A second DFT program, our DFT code, repeated 44 early crystals' static energies on the same structures. It differed by a mean 1.5% in r²SCAN+rVV10, but was always lower in rev-vdW-DF2: by 4 to 7% for compounds with carbon, and by up to 18% for halides.", "In small crystals, 680 eV (six tested) or finer grids (five) moved the static energies by 0.6% at most. Another 3 Å on the least vacuum and the mesh's least repeat (eleven) moved them by up to 0.3%, or 2% in SbI3. A larger cell for the vibrations moved six crystals' entropies by up to 1.6%, and their lowest optical modes by up to 7%, but in 39 whose first cell had forces of over 0.04 eV/Å it moved the entropy by up to 6%, and in 17 of those a low mode by 10 to 58%. ", "For a random 30 early molecules of over 35 atoms, a longer search of the gas's shapes, from another seed, gained at most 0.6 kJ/mol (0.3% of the static energy). "], "spin": {"net_unpaired_electrons": "0", "about": "No other spin of the crystal's own molecule was calculated. The 4f shell of Tm is held in the core, and isn't counted."}, "sublimation": [{"change": "Tm(C17H29)2(BH4), crystal → Tm(C17H29)2(BH4), gas", "static_energy_kJ_per_mol": {"rev-vdW-DF2": 165.8, "r²SCAN-D4": 134.7, "r²SCAN+rVV10": 165.5, "PBE0-D4": 127.7, "range": "38.1 kJ/mol, 26% of their mean size"}, "enthalpy_at_298_K_kJ_per_mol_guessed_as_2RT_less": {"rev-vdW-DF2": 160.9, "r²SCAN-D4": 129.7, "r²SCAN+rVV10": 160.5, "PBE0-D4": 122.7, "range": "38.2 kJ/mol, 27% of their mean size"}}], "parts_of_the_first_static_energy_kJ_per_mol": {"parting_the_rigid_molecules_in_rev-vdW-DF2": 173.3, "their_relaxing_in_the_gas_in_rev-vdW-DF2": -7.5, "the_D4_term_of_r²SCAN-D4": 105.3, "the_D4_term_of_PBE0-D4": 160.3}, "in_rev-vdW-DF2": {"mean_bonds_Å": {"measured": {"Tm–C": 2.649, "Tm–B": 2.631}, "relaxed_crystal": {"Tm–C": 2.644, "Tm–B": 2.613}, "gas": {"Tm–C": 2.636, "Tm–B": 2.626}}, "crystal": {"density_g_per_cm3": 1.343, "short_contacts_between_molecules_Å": {"H···H": 2.04, "B···H": 2.84, "C···H": 2.95}, "space_group": "C2/c", "hall_symbol": "-C 2yc", "cell_Å_and_degrees": [10.4, 16.003, 19.895, 90.0, 103.713, 90.0], "fractional_sites": "Tm 0.5000 0.8421 0.2500; C 0.7185 0.7212 0.1112; C 0.7494 0.8625 0.1683; C 0.6539 0.8508 0.0414; C 0.2206 0.9842 0.0768; C 0.1180 0.9273 0.1662; C 0.5804 0.3589 0.0488; C 0.6091 0.2132 0.1853; C 0.6815 0.1468 0.0857; C 0.8001 0.1176 0.2066; C 0.6600 0.8092 0.1119; C 0.1838 0.9014 0.1076; C 0.7296 0.1874 0.1580; C 0.4308 0.8718 0.1168; C 0.4593 0.7362 0.1491; C 0.5224 0.8050 0.1257; C 0.3077 0.8450 0.1299; C 0.3263 0.7582 0.1518; B 0.5000 0.0054 0.2500; H 0.6539 0.6818 0.0718; H 0.2322 0.1896 0.1616; H 0.3162 0.2246 0.0989; H 0.7184 0.9285 0.1642; H 0.8539 0.8597 0.1653; H 0.7471 0.8398 0.2206; H 0.5934 0.8137 0.9989; H 0.7545 0.8562 0.0327; H 0.6112 0.9141 0.0389; H 0.1305 0.0227 0.0615; H 0.2589 0.9737 0.0304; H 0.2941 0.0202 0.1147; H 0.1858 0.9662 0.2046; H 0.5292 0.4652 0.1443; H 0.5868 0.3741 0.1932; H 0.5346 0.3036 0.0660; H 0.6252 0.3394 0.0064; H 0.5004 0.4038 0.0278; H 0.6386 0.2386 0.2381; H 0.5473 0.1580 0.1875; H 0.5468 0.2597 0.1525; H 0.6370 0.1922 0.0455; H 0.6073 0.0979 0.0874; H 0.7654 0.1172 0.0700; H 0.8783 0.0864 0.1868; H 0.7269 0.0697 0.2116; H 0.8451 0.1416 0.2586; H 0.4502 0.9345 0.1005; H 0.5002 0.6736 0.1582; H 0.5394 0.0462 0.3021; H 0.4071 0.9592 0.2578"}, "gas": {"Tm(C17H29)2(BH4)": {"search": "The learned potential OrbMol-v2 relaxed 40 shaken starts, with any groups turned, and no other isomer tried. DFT relaxed the shape that it has in the crystal's start, and the potential's lowest. They ended within 0.3 kJ/mol.", "ligand_atoms_at_bonding_distance": "Tm has 1 B and 10 C and 2 H", "dipole_D": 3.66, "structure_Å": "Tm 0.430 -0.087 -0.181; C -2.909 -2.608 -1.723; C -0.473 -3.185 -1.910; C -1.745 -2.389 -3.919; C 0.178 3.157 2.870; C 2.067 2.865 1.242; C 2.370 2.263 3.657; C 1.576 1.585 -4.166; C 1.544 3.225 -2.332; C -0.284 3.195 -4.077; C -1.405 3.977 -0.763; C -3.256 2.921 -2.094; C -2.929 2.359 0.299; C 3.365 -2.579 2.092; C 1.536 -3.845 1.039; C 1.573 -3.455 3.536; C -1.693 -3.354 2.064; C -1.619 -1.941 4.140; C -2.873 -1.192 2.136; C -1.580 -2.235 -2.393; C 1.373 2.277 2.480; C 0.635 2.325 -3.191; C -2.177 2.673 -1.012; C 1.841 -2.824 2.151; C -1.588 -1.915 2.591; C -0.149 -0.078 -2.714; C -1.898 0.151 -1.299; C 1.802 -0.254 2.020; C -0.375 0.306 2.253; C -1.204 -0.791 -2.094; C 0.931 0.846 2.209; C -0.220 1.313 -2.393; C -1.331 1.464 -1.466; C 1.075 -1.485 2.034; C -0.330 -1.130 2.163; B 2.811 -0.566 -1.180; H -3.728 -1.963 -2.081; H -2.858 -2.517 -0.628; H -3.171 -3.652 -1.960; H 0.489 -2.963 -2.398; H -0.731 -4.238 -2.119; H -0.329 -3.096 -0.821; H -2.516 -1.700 -4.299; H -2.047 -3.420 -4.167; H -0.805 -2.172 -4.447; H -0.315 2.776 3.778; H -0.574 3.208 2.069; H 0.518 4.185 3.074; H 2.950 2.272 0.955; H 2.393 3.903 1.422; H 1.378 2.885 0.380; H 1.908 1.823 4.554; H 2.689 3.291 3.898; H 3.268 1.676 3.413; H 2.175 2.330 -4.711; H 1.012 1.003 -4.912; H 2.268 0.913 -3.640; H 2.311 2.623 -1.823; H 2.066 3.947 -2.983; H 0.994 3.799 -1.578; H -0.912 3.885 -3.502; H -0.945 2.559 -4.687; H 0.334 3.801 -4.760; H -0.612 3.842 -0.012; H -2.099 4.741 -0.378; H -0.949 4.384 -1.673; H -2.814 3.153 -3.071; H -3.903 3.764 -1.798; H -3.889 2.028 -2.214; H -3.633 1.522 0.193; H -3.516 3.241 0.601; H -2.232 2.119 1.114; H 3.880 -3.549 2.169; H 3.709 -1.953 2.931; H 3.669 -2.107 1.148; H 1.879 -3.466 0.065; H 2.083 -4.781 1.242; H 0.473 -4.094 0.962; H 0.544 -3.811 3.656; H 1.779 -2.727 4.337; H 2.242 -4.319 3.679; H -1.656 -3.385 0.964; H -2.659 -3.784 2.375; H -0.907 -4.011 2.452; H -0.736 -2.439 4.561; H -2.518 -2.473 4.493; H -1.647 -0.914 4.537; H -2.976 -0.192 2.581; H -3.751 -1.779 2.449; H -2.907 -1.085 1.043; H 0.592 -0.522 -3.373; H -2.803 -0.055 -0.737; H 2.881 -0.177 1.915; H -1.278 0.876 2.450; H 3.787 -0.744 -0.486; H 3.020 -0.626 -2.370; H 2.325 0.568 -0.905; H 1.933 -1.425 -0.882"}}}, "run_times": ["r²SCAN single point on a molecule, to choose its spin, in VASP (98 atoms): 80 s on 32 vCPUs (AMD EPYC).", "rev-vdW-DF2 relaxation of a crystal and its cell in VASP (196 atoms): 4,043 s on 16 vCPUs (AMD EPYC).", "single points on a crystal, up to r²SCAN+rVV10, in VASP (196 atoms): 952 s on 16 vCPUs (AMD EPYC).", "single points on a crystal, up to PBE0, in VASP (196 atoms): 5,706 s on 16 vCPUs (AMD EPYC).", "rev-vdW-DF2 single point on a molecule in its crystal's shape, in VASP (98 atoms): 201 s on 32 vCPUs (AMD EPYC).", "a search of a molecule's shapes, with the learned potential OrbMol-v2 (98 atoms): 507 s on 8 vCPUs (Intel Xeon).", "rev-vdW-DF2 relaxation of a molecule in VASP, 2 runs (98 atoms): 996 to 1,520 s each on 32 vCPUs (AMD EPYC).", "single points on a molecule, up to r²SCAN+rVV10, in VASP (98 atoms): 696 s on 32 vCPUs (Intel Xeon).", "single points on a molecule, up to PBE0, in VASP (98 atoms): 1,841 s on 32 vCPUs (AMD EPYC)."]}